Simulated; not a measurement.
{"formula": "Ti2Rh3Zn2", "space_group": "C2/m", "property": "orbital make-up of the electronic states", "method": {"name": "r²SCAN, with Löwdin's projections of the states", "program": "our DFT code", "known_error": "In our tests on 61 crystals, our DFT code and VASP agreed within 0.05 eV on a centre and 1 point on a share nine times in ten, but another choice of orbitals often changes a share by 10 to 60% of itself, and typically moves a centre by 0.1 eV, or by 0.3 for an early metal's d and 0.7 for a metal's p."}, "notes": ["Our DFT code projects the states on free atoms' orbitals, made orthogonal by Löwdin's method, and our own script averages over energy, so counts and shares are approximate.", "A shell's centre is the mean energy of the middle 80% of its filled states, over all its element's atoms, and its marks are the means around their 10% and 90% points. Its count includes its share of the bonds, so a formally empty shell has one too.", "In our tests against measurement (in arXiv:1505.05245 and arXiv:2007.11150), r²SCAN put the d states of Zn and Cd 1.6 to 3.2 eV too high.", "Energies are from the Fermi level, and states are counted down to −12 eV, or −17 for Ti 3d and Zn 3d. A shell may have gaps between its marks, so its centre is a mean and needn't be a level. Weight in a distant band can pull a mark far out, and the centre too.", "Densities of states are of both spins, and are converged to about 5%, except beside narrow peaks and in dips. Those at the Fermi level are averaged over about 0.1 eV, so beside a steep edge they take in its tail.", "The rest of the states lies in shells that aren't named, such as most elements' outer s, or in no orbital, as between the atoms. Most metals' empty p shells aren't projected on, so their neighbours' counts and shares take in part of that weight."], "structure": {"cell": {"a": 7.375, "b": 4.341, "c": 7.036, "beta": 116.12}, "sites": [["Ti", "4i", 0.2676, 0, 0.8443], ["Rh", "2a", 0, 0, 0], ["Rh", "4i", 0.443, 0, 0.2563], ["Zn", "4i", 0.1664, 0, 0.4108]], "relaxed_in": "r²SCAN", "starting_structure": "a calculated one from the Alexandria database"}, "values": {"filled_shells": {"Ti 3d": {"electrons_per_atom": 2.8, "centre_eV": -2.71, "lower_mark_eV": -4.9, "upper_mark_eV": -0.5}, "Rh 4d": {"electrons_per_atom": 8.4, "centre_eV": -3.06, "lower_mark_eV": -4.8, "upper_mark_eV": -1.4}, "Zn 3d": {"electrons_per_atom": 10.0, "centre_eV": -7.41, "lower_mark_eV": -7.8, "upper_mark_eV": -6.8}}, "states_at_the_fermi_level_per_eV_per_atom": 0.37, "mean_states_per_eV_per_atom_in_ranges_from_the_fermi_level": {"−1.5 to 0 eV": 0.53, "−0.3 to 0 eV": 0.42, "0 to 0.3 eV": 0.29, "0 to 1.5 eV": 0.91}, "shares_at_the_fermi_level_percent": {"Ti 3d": 40, "Rh 4d": 30, "Zn 3d": 1, "the rest": 29}, "states_at_the_fermi_level_per_eV_per_atom_of_its_element": {"Ti 3d": 0.52, "Rh 4d": 0.25, "Zn 3d": 0.008}}, "ground_state": {"method": "r²SCAN", "program": "our DFT code", "energy_above_hull_meV_per_atom": 88, "magnetic_order": "none"}, "notes_on_the_results": {"notes": ["Within 1.5 eV of the Fermi level the density of states, per eV and atom and averaged over about 0.1 eV, is highest (1.67) at +1.00 eV. Within 1.5 eV of the Fermi level it is lowest (0.24) at +0.30 eV."]}, "run_times": {"this_property": ["Our DFT code, r²SCAN single point with density of states (7 atoms, 10×10×10 k-mesh, 19×19×19 k-mesh for the density of states): 57 s on 16 vCPUs (AMD EPYC)."]}}